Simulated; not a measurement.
{"series": "A molecule breaks one of a surface atom's bonds (the etchant: HCl; the proton's relay: none; the surface: Si(100)-(2×1), with one H on each dimer atom; the site: 1; the atom's end groups: H; the atom's bonds to the solid: 3; the dopant: P; the kind of bond: one to the solid)", "what_changes": "the bond", "about": "These values are gathered from the members' own records, and the series may have further members that aren't given here. A pair of members is compared in the methods that have both. The methods disagree on it if two put it in opposite orders, each by more than any stated margin, and it's otherwise too close to tell if one is within that margin. Signs are counted likewise. A percentage is null where the mean size is within the margin. Agreement between methods doesn't show that they're right.", "quantities": [{"quantity": "the adsorption energy, in eV", "methods_and_checks": ["Plane-wave PAW DFT on slabs in VASP 6.6.1, with no zero-point terms. A learned potential proposed the structures, r²SCAN+rVV10 converged them, and any other method is a single point on those. Where 17 saddles from the same search were set against experiments, mostly for small molecules on silicon and metals, r²SCAN+rVV10's energy from the gas was off by 0.38 eV on average (70% of their mean size), and too low in 16. Against seven measured activation energies of eliminations from silanes, halodisilanes and germanes in the gas, r²SCAN+rVV10 with zero-point terms was off by 0.18 eV on average (8%), and missed our mark on the changes between like reactions (0.28 eV off, or about 100% of their mean size). On those molecules ωB97M-V (7%) and CCSD(T) (5%) met our marks. The highest step of one atom's removal didn't predict the measured activation energies of eight whole etches of Si and SiO₂, and missed our mark. Three of those, all by halogens or their atoms, had a stage for which no path to a stable product was found, and the other five were off by 0.8 eV on average (about 80%). These checks, and any counts of repeated searches, are from calculations in our DFT code, another code. The quickest 26 of 28 steps that were searched afresh in both codes had the same sort of outcome, though in one a search found only a part of the path. Their r²SCAN+rVV10 barriers and other energies differed by a mean 0.018 eV (under 2%), and by at most 0.05 eV but for two reaction energies (0.13 and 0.28 eV), whose searches probably found different products. The other 2 weren't compared. RPBE has no dispersion term, so can put a state that dispersion binds, as it does a large adsorbed molecule, far too high. The methods' agreement is therefore also counted without it."], "agreement": {"margin": 0.03, "all methods but RPBE": {"on_each_pair's_order": {"agree": 0, "disagree": 0, "too_close_to_tell": 1}}, "all methods": {"on_each_pair's_order": {"agree": 0, "disagree": 0, "too_close_to_tell": 1}}, "HSE06-D3(BJ) against r²SCAN+rVV10": {"on_each_pair's_order": {"agree": 0, "disagree": 0, "too_close_to_tell": 1}, "mean_difference": -0.045, "mean_absolute_difference_as_percent_of_the_mean_size": 23.1}, "rev-vdW-DF2 against r²SCAN+rVV10": {"on_each_pair's_order": {"agree": 0, "disagree": 0, "too_close_to_tell": 1}, "mean_difference": -0.005, "mean_absolute_difference_as_percent_of_the_mean_size": 2.6}, "RPBE against r²SCAN+rVV10": {"on_each_pair's_order": {"agree": 0, "disagree": 0, "too_close_to_tell": 1}, "mean_difference": 0.345, "mean_absolute_difference_as_percent_of_the_mean_size": 176.9}}}, {"quantity": "the reaction energy, in eV"}]}